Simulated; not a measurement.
{"formula": "K2NaInSb2", "space_group": "Cmce", "property": "electric field gradients and quadrupole couplings", "method": {"name": "r²SCAN+rVV10", "program": "dft", "known_error": "In our tests on 74 crystals, 83 quadrupole couplings of various elements lay typically 10% from the measured ones, and within 25% four times in five, though small ones can be far off."}, "notes": ["The gradients are for atoms at rest. Vzz is the tensor's principal value of largest size. A coupling is the size of eQVzz/h, for the isotope's tabulated quadrupole moment Q (Stone, IAEA, INDC(NDS)-0833, 2021). A site's number counts its element's sites in the structure's order.", "Spin–orbit coupling is left out, which can move the gradients at and beside In and Sb. In our tests it moved some heavy elements' by next to nothing, and Bi's in Bi₂Se₃ by over half.", "The remaining notes are on the crystal's structure and ground state.", "Without spin–orbit coupling, a narrow gap in r²SCAN+rVV10 of a compound of Sb, Te, Hg or Tl can be too wide as well as too narrow.", "With spin–orbit coupling a gap in r²SCAN+rVV10 is usually too narrow, so it needn't be nearer the real one than the gap without."], "caution": "Some of these results are doubtful; see the notes after them.", "structure": {"cell": {"a": 13.997, "b": 16.33, "c": 6.987}, "sites": [["K", "8e", 0.25, 0.1728, 0.25], ["K", "8f", 0, 0.173, 0.7201], ["Na", "8d", 0.3815, 0, 0], ["In", "8d", 0.1326, 0, 0], ["Sb", "8e", 0.25, 0.3941, 0.25], ["Sb", "8f", 0, 0.1058, 0.2059]], "relaxed_in": "r²SCAN+rVV10", "starting_structure": "a calculated one from the Materials Project"}, "values": {"sites": {"K1": {"Vzz_1e21_V_per_m2": -0.52, "asymmetry": 0.23, "isotope": "39K", "quadrupole_coupling_size_MHz": 0.757, "highest_NQR_line_MHz": 0.382}, "K2": {"Vzz_1e21_V_per_m2": 0.75, "asymmetry": 0.68, "isotope": "39K", "quadrupole_coupling_size_MHz": 1.09, "highest_NQR_line_MHz": 0.584}, "Na": {"Vzz_1e21_V_per_m2": -0.129, "asymmetry": 0.98, "isotope": "23Na", "quadrupole_coupling_size_MHz": 0.324, "highest_NQR_line_MHz": 0.186}, "In": {"Vzz_1e21_V_per_m2": -1.09, "asymmetry": 0.28, "isotope": "115In", "quadrupole_coupling_size_MHz": 20.4, "highest_NQR_line_MHz": 3.38}, "Sb1": {"Vzz_1e21_V_per_m2": -26.6, "asymmetry": 0.48, "Vzz_axis": "at 89° to its shortest bond (to In)", "isotope": "121Sb", "quadrupole_coupling_size_MHz": 349, "highest_NQR_line_MHz": 101}, "Sb2": {"Vzz_1e21_V_per_m2": -23.3, "asymmetry": 0.35, "Vzz_axis": "at 88° to its shortest bond (to In)", "isotope": "121Sb", "quadrupole_coupling_size_MHz": 306, "highest_NQR_line_MHz": 89.8}}}, "ground_state": {"method": "r²SCAN+rVV10", "program": "dft", "energy_above_hull_meV_per_atom": 0, "magnetic_order": "none"}, "notes_on_the_results": {"notes": ["By Löwdin's projections, Sb1's p orbital along the axis of Vzz holds 1.66 electrons, and the two across it 1.27 each on average; Sb2's p orbital along the axis of Vzz holds 1.64 electrons, and the two across it 1.28 each on average. These counts move charge from anions to cations, so they compare only between sites with like neighbours, and to about 0.03 electron. In our tests such counts followed large changes of a gradient, but not always those of about 10%.", "Where the asymmetry is near 1, Vzz's sign and axis say little.", "The remaining notes are on the crystal's structure and ground state.", "The ground state's band edges weren't searched for again with spin–orbit coupling, so its gap with that may be too wide."]}, "run_times": {"this_property": ["r²SCAN+rVV10 single point with electric field gradients (24 atoms, 54 k-points): 18 s on 16 vCPUs (AMD EPYC).", "r²SCAN+rVV10 single point (24 atoms, 54 k-points): 27 s on 16 vCPUs (AMD EPYC).", "Together these used 12 vCPU-minutes."]}}